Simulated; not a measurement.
{"formula": "Y3Ir2Si2", "space_group": "Cmcm", "property": "optical response and colour of a metal", "method": {"name": "r²SCAN", "program": "dft", "known_error": "In our tests on 21 metals, its reflectance near 633 nm missed the measured one by 4 percentage points in the median, but by 19 to 28 in copper, TiN and AuAl₂, and in an earlier test by 38 in VN."}, "notes": ["The spectrum is that of independent particles, without local fields or spin–orbit coupling. The free electrons' damping isn't calculated, but taken as 0.1 eV. The transitions between bands are smeared by 0.1 eV, and their lifetimes, which would smooth peaks and dips, are left out.", "A reflectance is a flat surface's at normal incidence, and the colour is that of its mirror reflection in daylight. They and ε are means over polarisations. The film is free-standing and has that mean ε, and the sunlight is AM1.5G. The sphere is far smaller than the wavelength, and a value for a range is a mean over photon energy.", "The lowest plasmon is taken as the first energy at which ε₁ rises through zero with an ε₂ under 2, or under 5 if that zero is sharp. The strongest peak of energy loss can lie far higher. Over 8 eV ε₁ often grazes zero, so the plasmon can be many eV wide, and another zero could have counted. Its energy hasn't been tested against measurement."], "caution": "The crystal's structure or ground state is in some doubt; see the notes after the results.", "structure": {"cell": {"a": 4.064, "b": 10.384, "c": 13.24}, "sites": [["Y", "4c", 0, 0.0159, 0.25], ["Y", "8f", 0, 0.2757, 0.6045], ["Ir", "4a", 0, 0, 0], ["Ir", "4c", 0, 0.3131, 0.25], ["Si", "8f", 0, 0.4366, 0.0889]], "relaxed_in": "r²SCAN", "starting_structure": "a guess, made by putting other elements into another crystal's structure, and relaxing or resizing it with learned potentials"}, "values": {"unscreened_plasma_energy_of_free_electrons_eV": 2.88, "least_unscreened_plasma_energy_over_polarisations_eV": 1.73, "polarisation_of_plasmon_and_onset": "along a", "lowest_plasmon_eV": 15.82, "interband_onset_eV": null, "reflectance_percent": {"450 nm": 45, "550 nm": 46, "633 nm": 50, "650 nm": 50}, "permittivity_at_633_nm": {"ε1": 2.7, "ε2": 19}, "interband_ε2": {"0.5 eV": 37, "0.75 eV": 28, "1 eV": 23, "1.25 eV": 23, "1.5 eV": 21, "2 eV": 18, "3 eV": 12, "5 eV": 8.1}, "colour_CIELAB": {"L*": 74, "a*": 4, "b*": 3, "C*": 5}, "sunlight_absorbed_by_an_opaque_piece_percent": 49, "daylight_through_a_10_nm_film_percent": 30, "width_of_hyperbolic_range_eV": 0.0, "absorption_of_a_small_sphere_in_water_um2_per_um3": {"400 to 700 nm": 16, "700 to 1350 nm": 5.7}, "mean_interband_ε2_from_800_to_2500_nm": 25}, "ground_state": {"method": "r²SCAN", "program": "dft", "energy_above_hull_meV_per_atom": 0, "magnetic_order": "none"}, "notes_on_the_results": {"notes": ["The free electrons' plasma energy is 2.88 eV (3.7 along a, 1.7 along b and 2.8 along c). The plasmon is given for light polarised along a, where the crystal conducts best. That polarisation's ε₁ first rises through zero at 1.14 eV, but with an ε₂ of 15 that is too damped to count as a plasmon. The lowest zero that is sharp, or has little loss, is the plasmon at 15.82 eV.", "For light polarised along a, the ε₂ of the transitions between bands is already over 1 at 0.3 eV, the lowest energy that is looked at, so no onset is given. A clear window, in which it stays under 1 just above the plasmon, is looked for only where the plasmon lies under 5 eV.", "At 633 nm, depending on the polarisation, it reflects 47% along a, 53% along b and 51% along c, a contrast of 6 points.", "The absorption of a small sphere of it in water has no strong, clear peak between 0.5 and 5 eV, but rises to 49 μm² per μm³ by 5 eV. The sphere's plasmon needs ε₁ near −3.5 and a small ε₂.", "From 0.3 eV, the lowest energy that is looked at, to 1.13 eV, ε₁ is negative for one polarisation and positive for another, and that is the widest of several such stretches. But to count as hyperbolic it has to be larger in size than ε₂ in both, and no such range is 0.05 eV wide. Within that stretch it comes nearest at 0.60 eV, where ε is −32 + 44i along a, 17 + 27i along b and 6.1 + 36i along c.", "The remaining notes are on the crystal's structure and ground state.", "Learned potentials relaxed some other structures of this formula and put them higher, and DFT didn't calculate them, so one may still be lower."]}, "run_times": {"this_property": ["r²SCAN single point with independent-particle optics (14 atoms, 288 k-points, 144-point k-mesh for the optics, 209 bands, k·p interpolation between the k-points): 49 s on 16 vCPUs (AMD EPYC)."]}}